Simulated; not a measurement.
{"formula": "SrCr2(P2O7)2", "space_group": "P-1", "property": "dielectric response", "method": {"name": "r²SCAN+U (U = 1 eV on Cr) finite displacements for the vibrations and the Born charges, by forces and Berry phases, and HSE06 perturbation theory for the electronic permittivity, at 0 K, in its magnetic order", "program": "dft", "known_error": "In our tests of this method on magnetic insulators in which HSE06 gave a value, most of them with a U, the electronic permittivity was typically 5% from the measured one (12 crystals, whose mean errors reached 10%), and the static one typically 7% (15, many measured at room temperature, whose mean errors reached 21%)."}, "notes": ["Perturbation theory here doesn't take r²SCAN with spin, so the electronic permittivity is HSE06's, on the same structure.", "The indices and the reflectance, at normal incidence, hold well below the gap and above the vibrations, and the polarisability is by Clausius and Mossotti's relation. A single permittivity is a mean over directions, and the single index and the reflectance follow from the mean electronic permittivity. The principal indices are listed lowest first, and the birefringence is their spread.", "Tensors have x along a and y in the plane of a and b, and a Born tensor is that of the atom at its site's listed position, with a row for each direction of the field. An element's sites are numbered in the structure's order.", "The listed frequencies are harmonic, at Γ and transverse, with each degenerate set given once. Stability away from Γ wasn't calculated.", "The remaining notes are on the crystal's structure and ground state.", "In our tests on oxides, the gap in r²SCAN with a U missed measured ones by 0.5 eV on average, and was about as often too wide as too narrow.", "r²SCAN+U can choose the wrong magnetic order, or give one to a crystal that really has none."], "caution": "The crystal's structure or ground state is in some doubt; see the notes after the results.", "structure": {"cell": {"a": 4.777, "b": 7.084, "c": 7.736, "alpha": 90.43, "beta": 92.16, "gamma": 106.69}, "sites": [["Sr", "1a", 0, 0, 0], ["Cr", "1b", 0, 0, 0.5], ["Cr", "1e", 0.5, 0.5, 0], ["P", "2i", 0.0378, 0.6229, 0.7557], ["P", "2i", 0.3813, 0.7644, 0.304], ["O", "2i", 0.0967, 0.8152, 0.6619], ["O", "2i", 0.1139, 0.3539, 0.0768], ["O", "2i", 0.1775, 0.8968, 0.2985], ["O", "2i", 0.1887, 0.5477, 0.3549], ["O", "2i", 0.316, 0.5672, 0.7897], ["O", "2i", 0.3795, 0.1856, 0.5587], ["O", "2i", 0.4859, 0.7541, 0.1182]], "relaxed_in": "r²SCAN+U (U = 1 eV on Cr)", "starting_structure": "a guess, made by putting other elements into another crystal's structure, and relaxing or resizing it with learned potentials"}, "values": {"static_permittivity": 8.41, "electronic_permittivity": 2.94, "ionic_permittivity": 5.47, "refractive_index": 1.72, "principal_refractive_indices": [1.694, 1.722, 1.732], "birefringence": 0.039, "reflectance_below_the_gap": 0.069, "electronic_polarisability_Å3_per_formula_unit": 23.5, "static_permittivity_tensor": [[10.4, 0.1, -1.21], [0.1, 6.81, 0.38], [-1.21, 0.38, 7.99]], "electronic_permittivity_tensor": [[2.98, -0.04, 0.02], [-0.04, 2.94, 0.04], [0.02, 0.04, 2.92]], "born_charges_e": [{"site": "Sr", "mean": 2.58, "tensor": [[2.11, 0.09, 0.17], [-0.03, 3.01, -0.03], [0.02, -0.07, 2.61]]}, {"site": "Cr1", "mean": 3.67, "tensor": [[3.7, 0.17, -0.1], [-0.18, 3.71, 0.01], [0.53, 0.04, 3.6]]}, {"site": "Cr2", "mean": 3.29, "tensor": [[3.78, -0.23, 0.49], [-0.06, 2.77, 0], [-0.3, 0.29, 3.32]]}, {"site": "P1", "mean": 4.01, "tensor": [[4.09, -0.31, -0.26], [0.15, 4.21, -0.18], [0.35, -0.66, 3.72]]}, {"site": "P2", "mean": 3.89, "tensor": [[4.19, -0.04, 0.18], [0.01, 3.81, 0.7], [-0.19, 0.71, 3.69]]}, {"site": "O1", "mean": -1.88, "tensor": [[-1.12, 0.42, -0.16], [0.32, -2.6, 1.01], [-0.25, 1.2, -1.91]]}, {"site": "O2", "mean": -1.83, "tensor": [[-2.06, -0.26, 0.82], [-0.28, -1.57, 0.05], [0.77, 0.09, -1.85]]}, {"site": "O3", "mean": -1.83, "tensor": [[-2.24, 0.8, 0.28], [0.91, -1.58, -0.29], [0.41, -0.37, -1.68]]}, {"site": "O4", "mean": -1.82, "tensor": [[-1.39, -0.76, -0.07], [-0.84, -2.81, -0.32], [-0.2, -0.44, -1.25]]}, {"site": "O5", "mean": -1.76, "tensor": [[-2.55, 0.54, -0.78], [0.44, -1.13, 0.3], [-0.89, 0.37, -1.61]]}, {"site": "O6", "mean": -1.75, "tensor": [[-2.21, -0.64, -0.87], [-0.78, -1.4, -0.66], [-0.78, -0.48, -1.62]]}, {"site": "O7", "mean": -1.8, "tensor": [[-1.51, 0.24, 0.59], [0.21, -1.66, -0.6], [0.65, -0.55, -2.25]]}], "infrared_active_frequencies_cm-1": [51, 92, 131, 143, 196, 208, 228, 236, 250, 268, 290, 310, 332, 362, 373, 389, 419, 452, 469, 496, 538, 552, 583, 611, 637, 750, 935, 988, 1019, 1030, 1099, 1141, 1169], "permittivity_that_each_adds": [1.6, 0.77, 0.22, 0.03, 0.04, 0.0, 0.06, 0.03, 0.02, 0.05, 0.05, 0.27, 0.07, 0.58, 0.15, 0.02, 0.03, 0.13, 0.19, 0.0, 0.04, 0.12, 0.01, 0.04, 0.11, 0.03, 0.11, 0.24, 0.06, 0.09, 0.08, 0.12, 0.09], "other_optical_frequencies_cm-1": [104, 140, 152, 191, 211, 244, 270, 292, 335, 365, 398, 424, 463, 491, 518, 535, 576, 588, 626, 773, 943, 1008, 1036, 1067, 1120, 1167, 1242], "highest_polar_longitudinal_frequency_cm-1": 1282}, "ground_state": {"method": "r²SCAN+U", "program": "dft", "energy_above_hull_meV_per_atom": 0, "magnetic_order": "ferromagnetic", "kind_of_order_is_decided_in_this_method": false}, "notes_on_the_results": {"notes": ["Of the 5.47 that the ions add to the mean permittivity, 1.60 comes from the vibration at 51 cm⁻¹ (kinetic energy 83% Sr), 0.77 from that at 92 cm⁻¹ (70% Sr and 19% O) and 0.58 from that at 362 cm⁻¹ (52% Cr and 45% O). The polar vibrations' mean frequency, weighted by what each adds and taken over inverse squares, is 86 cm⁻¹.", "The lowest optical vibration's kinetic energy is 83% Sr, and the highest one's 63% O and 37% P.", "The structure's symmetry forbids piezoelectricity.", "For comparison, the crystal was relaxed again and calculated wholly in PBEsol, with a U of 2.8 eV on Cr. Its volume there is 0.2% smaller. Its gap on the k-mesh is then 2.47 eV. That gives a mean electronic permittivity of 3.34 and a static one of 9.77, with the lowest vibration at 44 cm⁻¹. That relaxation, and any run in PBEsol with phonons or Berry phases, count in this record's times, but not in its values.", "The remaining notes are on the crystal's structure and ground state.", "The magnetic order is undecided, since the lowest states are too close to rank with confidence.", "The gap depends on the order: in r²SCAN+U and on the same k-points, another state, with opposed spins and no net moment, has a gap that is 0.24 eV wider."]}, "run_times": {"this_property": ["r²SCAN+U finite-difference Γ-point phonons with their ground state (21 atoms, 48 k-points, spin-polarised): 8.2 min on 16 vCPUs (AMD EPYC).", "r²SCAN+U single point with Berry-phase polarisation, 64 runs (21 atoms, 60 k-points, spin-polarised): 11 to 27 s each on 16 vCPUs (AMD EPYC), summing to 18 min.", "HSE06 single point (21 atoms, 12 k-points, spin-polarised): 21 s on 16 vCPUs (AMD EPYC).", "HSE06 DFPT permittivity and Born charges with their ground state (21 atoms, 12 k-points, further k-points of its own for the field's response, spin-polarised): 6.3 min on 16 vCPUs (AMD EPYC).", "PBEsol+U single point (21 atoms, 48 k-points, spin-polarised): 22 s on 4 vCPUs (AMD EPYC).", "PBEsol+U single point (21 atoms, 168 k-points, spin-polarised): 19 s on 16 vCPUs (AMD EPYC).", "PBEsol+U relaxation (21 atoms, 48 k-points, spin-polarised, 6 steps): 16 s on 16 vCPUs (AMD EPYC).", "PBEsol+U single point with band energies, 3 runs (21 atoms, 168 k-points, spin-polarised): from 20 s (bands at 15 k-points) to 31 s (bands at 171 k-points) on 16 vCPUs, summing to 78 s.", "PBEsol+U DFPT Γ-point phonons, permittivity and Born charges with their ground state (21 atoms, 60 k-points, further k-points of its own for the field's response, spin-polarised): 2.1 min on 16 vCPUs (AMD EPYC).", "Together these used 9.9 vCPU-hours."]}}